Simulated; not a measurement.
{"formula": "CuMgCr4Se8", "space_group": "F-43m", "property": "relaxed structure and formation energy", "method": {"name": "r²SCAN", "program": "dft", "known_error": "On magnetic metals in our tests, it missed measured formation enthalpies by 0.08 eV per atom and volumes by 2% on average. Its competing phases and elements may have used any of our builds. Put on one zero, their energies agreed within 0.13 meV per atom in nine of ten, but about one magnetic run in fifty ended in another state."}, "notes": ["A learned potential took the relaxation's first steps, and DFT finished it. No distortion of lower symmetry was looked for, except any that an order of spins or orbitals brings, so the crystal may be unstable against one.", "The hull is built from a list of measured and predicted phases of these elements, in the same method. Most of those were relaxed by a learned potential and then loosely by DFT, which in a few left the potential's cell as it was.", "In our tests the cohesive energies of 22 transition metals missed by 0.4 eV per atom on average, and a compound carries its elements' errors in proportion.", "The states at the Fermi level are averaged over about 0.1 eV.", "A label such as Se1 counts that element's sites, in the structure's order.", "Our list of phases has no other structure of this formula, so none was compared.", "Without a U, r²SCAN can turn an insulating sulfide or selenide with moments into a metal, as r²SCAN did GaV₄S₈ in our tests, though most such metals had no gap in HSE06 either.", "r²SCAN can give a metal moments that are too large, or that the real one lacks, and can choose the wrong order."], "values": {"formation_energy_eV_per_atom": -0.855, "energy_above_hull_meV_per_atom": 16, "cohesive_energy_eV_per_atom": 3.7, "band_gap_eV": 0.0, "states_at_fermi_level_per_eV_per_atom": 0.38, "unenhanced_sommerfeld_coefficient_mJ_per_K2_per_mol_of_atoms": 0.89, "density_g_per_cm3": 5.24, "volume_Å3_per_atom": 21.0, "magnetic_order": "ferromagnetic", "kind_of_order_is_decided_in_this_method": true, "net_moment_μB_per_formula_unit": 11.15, "dimensions_of_bonding": 3, "is_polar": false, "nearest_neighbours_Å": {"Cu–Se": 2.42, "Mg–Se": 2.51, "Cr–Se": 2.53}, "neighbours": {"Cu": "4 Se at 2.42 Å [CuSe₄ tetrahedron]", "Mg": "4 Se at 2.51 Å [MgSe₄ tetrahedron]", "Cr": "6 Se (3 at 2.53 and 3 at 2.55 Å) [CrSe₆ octahedron, angles 83 to 95°]", "Se1": "1 Mg at 2.51 Å and 3 Cr at 2.53 Å", "Se2": "1 Cu at 2.42 Å and 3 Cr at 2.55 Å"}, "shortest_distances_of_other_pairs_Å": {"Cr–Cr": 3.69}, "lowest_mixture_of_other_formulas": [{"formula": "CuCr2Se4", "space_group": "Fd-3m", "share_of_atoms": 0.5, "formation_energy_eV_per_atom": -0.709, "structure_is_from": "the Materials Project"}, {"formula": "MgCr2Se4", "space_group": "Fd-3m", "share_of_atoms": 0.5, "formation_energy_eV_per_atom": -1.033, "structure_is_from": "the Materials Project"}], "energy_above_that_mixture_meV_per_atom": 16}, "structure": {"cell": {"a": 10.555}, "sites": [["Cu", "4a", 0, 0, 0], ["Mg", "4c", 0.25, 0.25, 0.25], ["Cr", "16e", 0.6263, 0.6263, 0.6263], ["Se", "16e", 0.3872, 0.3872, 0.3872], ["Se", "16e", 0.8674, 0.8674, 0.8674]], "relaxed_in": "r²SCAN", "before_relaxation": {"source": "a calculated one, made by putting other elements into a structure from the Materials Project or the Crystallography Open Database and relaxing it with the learned potential PET-OMat", "space_group": "F-43m", "cell": {"a": 10.589}, "sites": [["Cu", "4a", 0, 0, 0], ["Mg", "4c", 0.25, 0.25, 0.25], ["Cr", "16e", 0.6267, 0.6267, 0.6267], ["Se", "16e", 0.388, 0.388, 0.388], ["Se", "16e", 0.8665, 0.8665, 0.8665]]}}, "notes_on_the_results": {"notes": ["Through its 4 Se, Cu shares corners with 12 Cr. Through its 4 Se, Mg shares corners with 12 Cr. Through its 6 Se, Cr shares edges with 6 Cr, and corners with 3 Cu and 3 Mg.", "The formation energy is relative to fcc Cu, hcp Mg, antiferromagnetic bcc Cr and trigonal Se.", "Its Fermi level lies about 0.3 eV below a gap of about 0.8 eV, with 1 hole between them for every 14 atoms."]}, "run_times": {"relaxation_and_ground_state": ["The learned potential PET-OMat, first guess at the structure, which DFT may not use (14 atoms): 11 s on 4 vCPUs (Intel Xeon).", "r²SCAN single point, 3 runs (14 atoms): from 13 s (3×3×3 k-mesh, spin-polarised) to 35 s (6×6×6 k-mesh, spin-polarised, light settings) on 4 vCPUs (AMD EPYC), summing to 68 s.", "r²SCAN single point, 8 runs (spin-polarised): from 15 s (14 atoms, 7×7×7 k-mesh) to 56 s (28 atoms, 256 k-points) on 16 vCPUs (AMD EPYC), summing to 4.5 min.", "r²SCAN relaxation, 2 runs (spin-polarised, 5 steps): 22 s (14 atoms, 5×5×5 k-mesh) and 36 s (28 atoms, 64 k-points) on 16 vCPUs (AMD EPYC).", "r²SCAN single point with band energies, 2 runs (14 atoms, 8×8×8 k-mesh, spin-polarised): 17 s (bands at 2 k-points) and 31 s (bands at 47 k-points) on 16 vCPUs (AMD EPYC).", "Together these used 1.8 vCPU-hours."]}}